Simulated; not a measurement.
{"formula": "CaLa6Rh4", "space_group": "P1", "property": "plasma frequency and Fermi velocity", "method": {"name": "r²SCAN", "program": "The DFT code and BoltzTraP2 26.3.1", "known_error": "In our tests on 28 metals, its plasma frequencies missed the measured ones by 13% in the median and were mostly too high, most of all in the magnets Fe and FeSn, at 1.7 and 2.6 times the measured."}, "notes": ["BoltzTraP2 interpolated the bands from 2867 irreducible k-points. The sums over the Fermi surface are at 300 K, without spin–orbit coupling. The plasma frequency is Drude's, unscreened. All electrons are taken to have one mean free path λ, which isn't calculated. Correlations that make electrons heavier are left out."], "structure": {"cell": {"a": 6.288, "b": 6.33, "c": 9.049, "alpha": 105, "beta": 100.84, "gamma": 109.96}, "sites": [["Ca", "1a", 0, 0, 0], ["La", "1a", 0.1214, 0.5364, 0.6409], ["La", "1a", 0.4297, 0.2593, 0.4036], ["La", "1a", 0.4628, 0.2201, 0.8199], ["La", "1a", 0.4748, 0.7579, 0.0964], ["La", "1a", 0.7407, 0.9234, 0.5808], ["La", "1a", 0.9287, 0.5192, 0.2173], ["Rh", "1a", 0.0035, 0.4758, 0.9271], ["Rh", "1a", 0.2, 0.9031, 0.5066], ["Rh", "1a", 0.6628, 0.5865, 0.723], ["Rh", "1a", 0.8732, 0.067, 0.3216]], "relaxed_in": "r²SCAN", "starting_structure": "a calculated one from the Alexandria database"}, "values": {"plasma_frequency_eV": 1.71, "rms_fermi_velocity_1e5_m_per_s": 2.22, "resistivity_times_mean_free_path_1e-16_ohm_m2": 40.5, "lowest_plasma_frequency_eV": 1.6, "highest_plasma_frequency_eV": 1.81, "resistivity_times_mean_free_path_along_best_axis_1e-16_ohm_m2": 37.3, "resistivity_times_mean_free_path_along_worst_axis_1e-16_ohm_m2": 44.3}, "ground_state": {"method": "r²SCAN", "program": "dft", "energy_above_hull_meV_per_atom": 57, "magnetic_order": "none"}, "notes_on_the_results": {"notes": ["The plasma frequency is 1.81 eV at 15° from [01−1], 1.70 at 2° from [1−1−1] and 1.60 at 24° from the normal to the bc plane, with a root mean square of 1.71. On their own k-mesh, these sums have 0.64 states per eV and atom at the Fermi level.", "The resistivity times λ is 37.3 × 10⁻¹⁶ Ω m² at 15° from [01−1], 40.6 at 2° from [1−1−1] and 44.3 at 24° from the normal to the bc plane, with a harmonic mean of 40.5."]}, "run_times": {"this_property": ["r²SCAN single point with band energies, 9 runs (11 atoms, 196 k-points): from 57 s (bands at 320 k-points) to 2.2 min (bands at 956 k-points) on 16 vCPUs, summing to 15 min.", "BoltzTraP2, band interpolation and Boltzmann transport, 4 runs (11 atoms, 6 bands): from 3 s (141 irreducible k-points) to 35 s (2,867 irreducible k-points) on 4 vCPUs (Intel Xeon), summing to 48 s.", "Together these used 4.0 vCPU-hours."]}}